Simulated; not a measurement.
{"formula": "TiAuZnGa", "space_group": "Pmmm", "property": "relaxed structure and formation energy", "method": {"name": "r²SCAN", "program": "our DFT code", "known_error": "On alloys and other crystals with few anions or none in our tests, it missed measured formation enthalpies by 0.05 eV per atom and volumes by 1.5% on average. Its competing phases and elements may have used any of our builds. Put on one zero, their energies agreed within 0.13 meV per atom in nine of ten, but about one magnetic run in fifty ended in another state."}, "notes": ["A learned potential took the relaxation's first steps, and DFT finished it. No distortion of lower symmetry was looked for, except any that an order of spins or orbitals brings, so the crystal may be unstable against one.", "The values with spin–orbit coupling rest on a further run, with no atom moved. All the others leave it out. In our tests on six compounds, our DFT code and VASP differed by 0.01 eV per atom on average in the coupling's effect on the formation energy.", "The hull is built from a list of measured and predicted phases of these elements, in the same method. Most of those were relaxed by a learned potential and then loosely by DFT, which in a few left the potential's cell as it was.", "In our tests the cohesive energies of 22 transition metals missed by 0.4 eV per atom on average, and a compound carries its elements' errors in proportion.", "The states at the Fermi level are averaged over about 0.1 eV.", "Our list of phases has no other structure of this formula, so none was compared."], "structure": {"cell": {"a": 3.891, "b": 3.916, "c": 4.103}, "sites": [["Ti", "1a", 0, 0, 0], ["Au", "1g", 0, 0.5, 0.5], ["Zn", "1d", 0.5, 0, 0.5], ["Ga", "1f", 0.5, 0.5, 0]], "relaxed_in": "r²SCAN", "before_relaxation": {"source": "a calculated one from the Alexandria database", "space_group": "Pmmm", "cell": {"a": 3.926, "b": 3.957, "c": 4.14}, "sites": [["Ti", "1a", 0, 0, 0], ["Au", "1g", 0, 0.5, 0.5], ["Zn", "1d", 0.5, 0, 0.5], ["Ga", "1f", 0.5, 0.5, 0]]}}, "values": {"formation_energy_eV_per_atom": -0.375, "energy_above_hull_meV_per_atom": 41, "cohesive_energy_eV_per_atom": 3.48, "band_gap_eV": 0.0, "states_at_fermi_level_per_eV_per_atom": 0.49, "unenhanced_sommerfeld_coefficient_mJ_per_K2_per_mol_of_atoms": 1.16, "density_g_per_cm3": 10.09, "volume_Å3_per_atom": 15.63, "magnetic_order": "none", "formation_energy_with_spin_orbit_eV_per_atom": -0.392, "band_gap_with_spin_orbit_eV": 0.0, "states_at_fermi_level_with_spin_orbit_per_eV_per_atom": 0.5, "dimensions_of_bonding": 3, "is_polar": false, "nearest_neighbours_Å": {"Au–Zn": 2.76, "Ti–Ga": 2.76}, "neighbours": {"Ti": "4 Ga at 2.76 Å, 4 Zn at 2.83 Å and 4 Au at 2.84 Å [cuboctahedron]", "Au": "4 Zn at 2.76 Å, 4 Ga at 2.83 Å and 4 Ti at 2.84 Å [cuboctahedron]", "Zn": "4 Au at 2.76 Å, 4 Ti at 2.83 Å and 4 Ga at 2.84 Å [cuboctahedron]", "Ga": "4 Ti at 2.76 Å, 4 Au at 2.83 Å and 4 Zn at 2.84 Å [cuboctahedron]"}, "shortest_distances_of_other_pairs_Å": {"Ti–Ti": 3.89, "Au–Au": 3.89, "Zn–Zn": 3.89, "Ga–Ga": 3.89}, "lowest_mixture_of_other_formulas": [{"formula": "Ti2Zn3Ga3", "space_group": "Pmmm", "share_of_atoms": 0.5, "formation_energy_eV_per_atom": -0.407, "structure_is_by_analogy": true}, {"formula": "TiAuGa", "space_group": "P6_3mc", "share_of_atoms": 0.188, "formation_energy_eV_per_atom": -0.489, "structure_is_from": "our own calculations"}, {"formula": "TiAu2", "space_group": "Cmcm", "share_of_atoms": 0.188, "formation_energy_eV_per_atom": -0.489, "structure_is_from": "our own calculations"}, {"formula": "AuZn", "space_group": "P2_13", "share_of_atoms": 0.125, "formation_energy_eV_per_atom": -0.232, "structure_is_by_analogy": true}], "energy_above_that_mixture_meV_per_atom": 41}, "notes_on_the_results": {"notes": ["The formation energy is relative to ω-Ti (lower in r²SCAN than its usual form), fcc Au, hcp Zn and α-Ga.", "The AuZn in the mixture lies 10 meV per atom below a measured form, which is in space group Pm-3m (COD 1510322).", "No lower state came from starting with parallel or opposed spins."]}, "run_times": {"relaxation_and_ground_state": ["The learned potential PET-MAD, first guess at the structure, which DFT may not use (4 atoms): 21 s on 4 vCPUs (AMD EPYC).", "Our DFT code, r²SCAN single point, 11 runs: from 6 s (4 atoms, 490 k-points, light settings) to 16 s (8 atoms, 250 k-points, spin-polarised, light settings) on 4 vCPUs (AMD EPYC), summing to 1.9 min.", "Our DFT code, r²SCAN relaxation (4 atoms, 588 k-points, 6 steps): 12 s on 4 vCPUs (AMD EPYC).", "Our DFT code, r²SCAN relaxation (4 atoms, 3,168 k-points, 5 steps): 17 s on 16 vCPUs (AMD EPYC).", "Our DFT code, r²SCAN single point with band energies (4 atoms, 686 k-points, bands at 530 k-points): 12 s on 4 vCPUs (AMD EPYC).", "Our DFT code, r²SCAN single point with density of states (4 atoms, 2,304 k-points): 24 s on 4 vCPUs (AMD EPYC).", "Our DFT code, r²SCAN+SOC single point with density of states (4 atoms, 2,304 k-points): 16 s on 16 vCPUs (AMD EPYC).", "Together these used 21 vCPU-minutes."]}}